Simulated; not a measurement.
{"formula": "Pm7RhBr12", "space_group": "R-3", "property": "magnetic ground state among collinear orders", "method": {"name": "r²SCAN+rVV10", "program": "our DFT code", "known_error": "On oxides and halides that come out as metals without a U in our tests, it told rightly whether a magnet has a net moment or is an antiferromagnet in 25 of 44, and gave moments to 32 of 38 that have no magnetic order. Its competing phases and elements may have used any of our builds. Put on one zero, their energies agreed within 0.13 meV per atom in nine of ten, but about one magnetic run in fifty ended in another state."}, "notes": ["The moments are spins alone, and a site's is that within a sphere whose radius is about 0.4 of its atom's shortest bond.", "A label such as Pm1 counts that element's sites, in the structure's order.", "The polarisation is averaged over about 0.1 eV.", "Pm is calculated as trivalent, with its 4f electrons held in the core, so their moment and levels are left out. Its PAW file is pslibrary's, regenerated with an added f projector that was set by agreement with VASP.", "Going by its neighbours Nd and Sm, Pm is probably divalent in salts such as its diiodide, but is held trivalent here. This crystal's salt-forming anions can't take three electrons from each Pm, so it may really hold Pm²⁺, with another gap, volume and energy, or lie above a mixture that does.", "r²SCAN+rVV10 can give a metal moments that are too large, or that the real one lacks, and can choose the wrong order."], "caution": "Some of these results are doubtful; see the notes after them.", "structure": {"cell": {"a": 14.973, "c": 10.019}, "sites": [["Pm", "3a", 0, 0, 0], ["Pm", "18f", 0.0459, 0.1674, 0.342], ["Rh", "3b", 0, 0, 0.5], ["Br", "18f", 0.0234, 0.5895, 0.1632], ["Br", "18f", 0.0511, 0.1863, 0.8459]], "relaxed_in": "r²SCAN+rVV10", "starting_structure": "a calculated one from the Alexandria database"}, "values": {"magnetic_order_without_4f_moments": "ferrimagnetic", "kind_of_order_is_decided_in_this_method": true, "net_moment_without_4f_moments_μB_per_formula_unit": 0.0, "site_moments_without_4f_moments_μB": {"Pm1": 0.18, "Rh": 0.07}, "spin_polarisation_at_fermi_level_percent_without_4f_moments": 91, "whole_band_gap_of_the_insulating_spin_eV": 0.26, "list_of_orders": [{"order": "parallel spins on Pm1", "energy_meV_per_magnetic_atom": 0}, {"order": "no moments", "energy_meV_per_magnetic_atom": 30}]}, "ground_state": {"method": "r²SCAN+rVV10", "program": "our DFT code", "energy_above_hull_meV_per_atom": 22}, "notes_on_the_results": {"notes": ["By their coarse meshes of k-points, the list's energies can be several meV off.", "Its only moments lie outside the 4f shells of Pm. The real crystal's order would be set by the 4f moments, which are left out.", "The sites' moments are cancelled by an opposed spin that is spread over the other atoms and between them.", "This is the lowest state found from six collinear starts. The list's distances and energies, per magnetic atom, are from rougher runs with fewer k-points, on the structure relaxed from parallel spins. With the two compared states relaxed and with the full k-points, the best other state whose large spins aren't parallel lies 29 meV per magnetic atom higher. The atoms that count as magnetic here are 1/7 of the Pm.", "It is a half-metal, with its gap in the spin of the negative moments. The polarisation's average reaches an edge of that gap, so the polarisation isn't a half-metal's 100% in the other spin, and the crystal may only be near one."]}}